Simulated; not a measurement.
{"formula": "Al5C3N", "space_group": "P6_3mc", "property": "doping limits", "method": {"name": "r²SCAN supercells of the charged native defects, at one k-point, relaxed in VASP, given their energies by single points in our DFT code, corrected for their size, and set against HSE06's band edges", "program": "VASP 6.6.1 for the supercells' structures, with our DFT code for their energies, our DFT code for the band edges and the permittivity, and pydefect 0.10.1 for the correction", "known_error": "Where two crystals' limits differed by 0.75 eV or more, the one with the lower value had reached the higher measured carrier density in 26 of 26 p-type pairs, mostly against three oxides, and 36 of 47 n-type ones, and in wide gaps the limits can be too hopeful by 0.7 eV or more. Those tests had VASP's energies for the supercells, and not our DFT code's. The cells weren't relaxed again in our DFT code, which would usually change the energies only slightly."}, "notes": ["The limits are from vacancies of Al, C and N; interstitial Al, C and N; the antisites N on C, N on Al, C on Al, Al on N, C on N and Al on C. Of the sites of Al, only three were calculated. Net charges are in brackets, with any spin. With its electrons paired, each is taken at its usual charges, or, if it has none, at growing charges of both signs, up to one that is too great for it, and beyond 4 only as far as its ions' full charges lead. Unpaired electrons are tried where one of those states has a level for them. A listed state needn't be the defect's stable one anywhere in the gap, and at a high charge may include carriers that the host traps beside it. The supercell has 126 atoms, and its images lie 8.7 Å apart. There, at one mean-value k-point, away from Γ, VASP relaxed 145 defect structures with PBEsol, and then, with r²SCAN, each defect's best at each charge that it held. A relaxation stops, often at its first step in the second functional, once it is predicted to gain under 4 meV more in the first or 8 meV in the second, and that gain is counted. One that runs out of steps may have up to 50 meV left. The size correction (after Kumagai and Oba) uses a static permittivity of 13.8 to 14.4 by axis.", "A limit is the Fermi level at which the first of these native defects costs nothing, and says nothing of whether a dopant dissolves or is shallow.", "The remaining notes are on the crystal's structure and ground state.", "A real form can lie above another if it is made at high pressure or temperature. DFT can also misrank two forms, as r²SCAN puts rutile above anatase, and hcp Co above bcc.", "The gap in r²SCAN is typically 20 to 30% too narrow, by our tests."], "caution": "Some of these results are doubtful; see the notes after them.", "values": {"host_band_gap_eV": 1.63, "p_type_limit_above_valence_band_eV": 1.01, "n_type_limit_below_conduction_band_eV": 0.68, "growth_for_these_limits": "the best for each doping"}, "structure": {"cell": {"a": 3.289, "c": 21.682}, "sites": [["Al", "2a", 0, 0, 0], ["Al", "2a", 0, 0, 0.1883], ["Al", "2b", "1/3", "2/3", 0.0846], ["Al", "2b", "1/3", "2/3", 0.3028], ["Al", "2b", "1/3", "2/3", 0.8946], ["C", "2a", 0, 0, 0.0985], ["C", "2a", 0, 0, 0.3455], ["C", "2b", "1/3", "2/3", 0.9817], ["N", "2b", "1/3", "2/3", 0.218]], "relaxed_in": "r²SCAN", "starting_structure": "a measured one from the Crystallography Open Database"}, "ground_state": {"method": "r²SCAN", "program": "our DFT code", "energy_above_hull_meV_per_atom": 55, "magnetic_order": "none"}, "notes_on_the_results": {"notes": ["With the donors and the acceptors in one growth, its two limits cross, so at every Fermi level some native defect's formation energy is below zero, and by these energies the crystal would disorder or decompose in that growth.", "Aligned by the mean electrostatic potential, HSE06's valence-band top lies 0.52 eV below r²SCAN's, and its conduction-band bottom 0.04 eV below r²SCAN's, whose gap is 1.14 eV with the supercell's settings. The chemical potentials are bounded by the crystal's competing phases, calculated in our DFT code with r²SCAN at 0 K, and by N₂ at 1000 K and 1 bar, with free energies from CODATA and the NIST-JANAF tables. Any lower form of its own formula is ignored. These energies put the crystal 55 meV per atom above its competing phases of other formulas, so it is taken as level with them, which narrows the chemical potentials' range or fixes them. No growth is in equilibrium with so unstable a crystal. Its own atoms' chemical potentials are on average 0.06 eV higher than those that are used, and one element's may be many times that, which could shift a limit either way.", "The formation energies and limits are from single points in our DFT code with r²SCAN, at the same k-point, on the structures that VASP relaxed in that functional. The elements' energies are our DFT code's too, as the chemical potentials are. The structures, the spins and the orbitals that decide which states count are VASP's. So are r²SCAN's own gap and band edges above.", "p-type limit: 1.01 eV, counted from the valence-band top into the gap. With the Fermi level there, N on C (+) costs nothing. This is with chemical potentials, counted from the elements at 0 K, of −0.39 eV for Al, 0.00 eV for C and −2.88 eV for N, in equilibrium with elemental C, solid Al₄C₃ from the Materials Project and solid AlN from the Materials Project.", "In that growth, with the Fermi level at the valence-band top, the formation energies, in the order in which the donors would pin it, are −1.01 eV for N on C (+), −0.17 eV for the C vacancy (2+), an uncertain amount for Al on N (4+), 0.66 eV for the N vacancy (+), an uncertain amount for Al on N (3+, spin 1/2), an uncertain amount for interstitial C (3+, spin 1/2), 1.17 eV for the C vacancy (+, spin 1/2), 1.70 eV for C on Al (+), 3.81 eV for Al on N (2+), 4.40 eV for interstitial N (2+, spin 1/2), 5.67 eV for N on Al (2+), 4.89 eV for Al on N (+, spin 1/2), 4.96 eV for interstitial N (+, spin 1) and 5.99 eV for N on Al (+, spin 1/2). The energy of interstitial N (3+) isn't given, since its structure may not be the lowest. The energy of interstitial C (2+) isn't given, since its structure may not be the lowest. The energy of interstitial Al (3+) isn't given, since its structure may not be the lowest. Where an amount is called uncertain, the potentials at the distant atoms, on which its correction for the supercell's size is aligned, disagree among themselves. Where a defect costs more at a greater charge, by these energies it never takes that charge with the Fermi level in the gap. For interstitial C (4+) there is only a rough estimate from PBEsol, by which it would pin the Fermi level later. N on C (+) has 4 Al at 1.91 to 1.94 Å, where C had 5 Al at 1.92 to 2.14 Å (of which 1 Al is now 2.42 Å away).", "n-type limit: 0.68 eV, counted from the conduction-band bottom into the gap. With the Fermi level there, C on N (−) costs nothing. This is with chemical potentials, counted from the elements at 0 K, of 0.00 eV for Al, −0.51 eV for C and −3.26 eV for N, in equilibrium with elemental Al, solid Al₄C₃ from the Materials Project and solid AlN from the Materials Project.", "In that growth, with the Fermi level at the conduction-band bottom, the formation energies, in the order in which the acceptors would pin it, are −0.68 eV for C on N (−), 1.02 eV for the Al vacancy (3−), 1.37 eV for the Al vacancy (2−, spin 1/2), an uncertain amount for the N vacancy (3−), 3.61 eV for the C vacancy (4−), 2.98 eV for the C vacancy (3−, spin 1/2), 2.18 eV for the N vacancy (2−, spin 1/2), 5.13 eV for N on Al (4−), 2.83 eV for the C vacancy (2−), 5.40 eV for N on Al (3−, spin 1/2), 2.01 eV for the N vacancy (−), 5.34 eV for Al on N (2−), 2.91 eV for the C vacancy (−, spin 1/2), 5.91 eV for N on Al (2−), 4.06 eV for Al on C (−) and 5.33 eV for Al on N (−, spin 1/2). The energy of interstitial N (−) isn't given, since its structure may not be the lowest. The energy of interstitial N (3−) isn't given, since its structure may not be the lowest. The energy of interstitial C (2−) isn't given, since its structure may not be the lowest. Where an amount is called uncertain, the potentials at the distant atoms, on which its correction for the supercell's size is aligned, disagree among themselves. The energy of N on Al (−) isn't given, since its structure may not be the lowest. Where a defect costs more at a greater charge, by these energies it never takes that charge with the Fermi level in the gap. C on N (−) has 4 Al at 1.89 to 2.02 Å, where N had 4 Al at 1.84 to 2.01 Å.", "The N vacancy (3+), the N vacancy (2+), the C vacancy (4+), the C vacancy (3+), interstitial N (4+), N on Al (4+), N on Al (3+), Al on N (6+) and Al on N (5+) are left out, since each doesn't hold that charge here, and takes electrons from the valence band or from distant atoms. Interstitial C (4−), interstitial C (3−), N on Al (6−), N on Al (5−), Al on N (4−) and Al on N (3−) are left out, since each doesn't hold that charge here, and gives electrons to the conduction band or to distant atoms. Whether a defect holds a charge was tested only in PBEsol or r²SCAN, so a state that is left out might be held with the Fermi level between r²SCAN's band edge and HSE06's. One of the runs for interstitial C (4+) gave no usable energy, so a cheaper form may have been missed. A hole or an electron in a wide orbital that is made of a band's own states is taken to move with that band's edge from r²SCAN to HSE06. The formation energies above include that change, which is 0.52 eV for N on Al (−, spin 1/2).", "The remaining notes are on the crystal's structure and ground state.", "Another structure of this formula, one from the Materials Project in space group P6_3/mmc, lies 9 meV per atom below the crystal."]}, "run_times": {"this_property": ["Our DFT code, r²SCAN single point, 39 runs: from 10 s (18 atoms, 98 k-points) to 95 s (125 atoms, 1 k-point, spin-polarised, charged cell) on 4 vCPUs, summing to 25 min.", "Our DFT code, HSE06 single point (18 atoms, 128 k-points): 36 s on 16 vCPUs (AMD EPYC).", "Our DFT code, r²SCAN single point with band energies (18 atoms, 162 k-points, bands at 4 k-points): 32 s on 4 vCPUs (Intel Xeon).", "Our DFT code, r²SCAN DFPT Γ-point phonons, permittivity and Born charges with their ground state (18 atoms, 128 k-points, further k-points of its own for the field's response): 39 s on 16 vCPUs (AMD EPYC).", "pydefect, finite-size charge corrections, 183 runs: 2 to 5 s each on 4 vCPUs, summing to 8.4 min.", "Its runs, timed or not, include those on the perfect crystal, and any on an element, but not those behind its hull of competing phases."]}}